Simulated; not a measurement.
{"formula": "In2Te5", "space_group": "Cc", "property": "relaxed structure and formation energy", "method": {"name": "r²SCAN+rVV10", "program": "dft", "known_error": "On layered crystals in our tests, it missed measured formation enthalpies by 0.08 eV per atom and volumes by 1.9% on average. Its competing phases and elements may have used one too. Put on one zero, their energies agreed within 0.13 meV per atom in nine of ten, but about one magnetic run in fifty ended in another state."}, "notes": ["A learned potential took the relaxation's first steps, and DFT finished it. No distortion of lower symmetry was looked for, except any that an order of spins or orbitals brings, so the crystal may be unstable against one.", "The values with spin–orbit coupling rest on a further run, with no atom moved. All the others leave it out.", "The hull is built from a list of measured and predicted phases of these elements, in the same method. Most of those were relaxed by a learned potential and then loosely by DFT, which in a few left the potential's cell as it was.", "A label such as In1 counts that element's sites, in the structure's order.", "The formation energy is relative to fcc In and trigonal Te.", "Without spin–orbit coupling, a narrow gap in r²SCAN+rVV10 of a compound of Sb, Te, Hg or Tl can be too wide as well as too narrow."], "structure": {"cell": {"a": 4.333, "b": 16.617, "c": 13.64, "beta": 91.17}, "sites": [["In", "4a", 0, 0.0026, 0], ["In", "4a", 0.0111, 0.3845, 0.1692], ["Te", "4a", 0.0116, 0.0102, 0.7115], ["Te", "4a", 0.024, 0.3065, 0.5897], ["Te", "4a", 0.4674, 0.3408, 0.4366], ["Te", "4a", 0.4879, 0.2701, 0.7404], ["Te", "4a", 0.4957, 0.1026, 0.458]], "relaxed_in": "r²SCAN+rVV10", "before_relaxation": {"source": "a calculated one from the Materials Project", "space_group": "Cc", "cell": {"a": 4.348, "b": 16.994, "c": 14.022, "beta": 90.55}, "sites": [["In", "4a", 0, 0.0031, 0], ["In", "4a", 0.0041, 0.3848, 0.1622], ["Te", "4a", 0.0044, 0.0126, 0.7056], ["Te", "4a", 0.0141, 0.3057, 0.5838], ["Te", "4a", 0.4868, 0.3437, 0.4371], ["Te", "4a", 0.4964, 0.2675, 0.7292], ["Te", "4a", 0.498, 0.0995, 0.4568]]}}, "values": {"formation_energy_eV_per_atom": -0.306, "energy_above_hull_meV_per_atom": 0, "cohesive_energy_eV_per_atom": 2.85, "band_gap_eV": 1.05, "gap_is_direct": false, "least_direct_gap_eV": 1.27, "density_g_per_cm3": 5.87, "volume_Å3_per_atom": 35.07, "magnetic_order": "none", "formation_energy_with_spin_orbit_eV_per_atom": -0.301, "band_gap_with_spin_orbit_eV": 0.96, "least_direct_gap_with_spin_orbit_eV": 1.13, "dimensions_of_bonding": 2, "is_polar": true, "nearest_neighbours_Å": {"In–Te": 2.75, "Te–Te": 2.91}, "neighbours": {"In1 and In2": "4 Te at 2.75 to 2.89 Å [InTe₄ tetrahedron, angles 99 to 124°]", "Te1 and Te5": "3 In at 2.84 to 2.89 Å", "Te2": "4 Te at 2.91 to 3.21 Å", "Te3 and Te4": "1 In at 2.75 Å and 2 Te at 2.91 to 3.21 Å"}, "shortest_distances_of_other_pairs_Å": {"In–In": 3.72}, "lowest_mixture_of_other_formulas": [{"formula": "In2Te3", "space_group": "Cc", "share_of_atoms": 0.714, "formation_energy_eV_per_atom": -0.42, "structure_is_from": "our own calculations"}, {"formula": "Te", "share_of_atoms": 0.286}], "energy_above_that_mixture_meV_per_atom": -6}, "measured": ["Measured on In2Te5 (phase not stated): formation enthalpy -175.3 kJ/mol, or -0.2596 eV/atom (298.15 K).", "Measured on In2Te5 (phase not stated): formation enthalpy -191.7 kJ/mol.", "Measured on In2Te5 (C2/c): volume 35.19 Å³/atom (diffraction)."], "notes_on_the_results": {"notes": ["Through its 4 Te, each In shares edges with 2 In, and corners with 2 In (In–Te–In 99°).", "The strongest bonds, judged by their lengths, form layers, and the shortest contact between those is Te–Te at 3.83 Å.", "Another structure of this formula, one built by analogy with a form of Ga₂Te₅, in space group I4/m, lies 3 meV per atom below the crystal, which counts as a tie, and its volume is about 2% smaller.", "No moments survive from a start with parallel spins.", "The band gap is indirect, from a point near k = (0.22, 0.04, 0.07) to a point near k = (0.01, 0, 0.32). The least direct gap lies at the zone-boundary point k = (0, 1, 0). Here k is in the reciprocal axes of the conventional cell."]}, "run_times": {"relaxation_and_ground_state": ["r²SCAN+rVV10 single point, 2 runs (14 atoms, 20 k-points): 19 s and 36 s (spin-polarised) on 4 vCPUs.", "r²SCAN+rVV10 relaxation (14 atoms, 20 k-points, 13 steps): 52 s on 4 vCPUs (AMD EPYC 9R45).", "r²SCAN+rVV10 relaxation (14 atoms, 96 k-points, 7 steps): 5 s on one H100 GPU.", "r²SCAN+rVV10 single point with band energies, 3 runs (14 atoms, 24 k-points): from 17 s (bands at 40 k-points) to 22 s (bands at 67 k-points) on 16 vCPUs (AMD EPYC), summing to 58 s.", "r²SCAN+rVV10+SOC single point with band energies (14 atoms, 20 k-points, bands at 12 k-points): 27 s on 16 vCPUs (AMD EPYC).", "Together these used 30 vCPU-minutes and 5 s of an H100."]}}